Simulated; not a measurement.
{"formula": "Ce3AlCrS7", "space_group": "P6_3", "property": "relaxed structure and formation energy", "method": {"name": "r²SCAN", "program": "dft", "known_error": "On magnetic metals in our tests, it missed measured formation enthalpies by 0.08 eV per atom and volumes by 2% on average."}, "notes": ["A learned potential took the relaxation's first steps, and DFT finished it. No distortion of lower symmetry was looked for, except any that an order of spins or orbitals brings, so the crystal may be unstable against one.", "The hull is built from a list of measured and predicted phases of these elements, in the same method. Most of those were relaxed by a learned potential and then loosely by DFT, which in a few left the potential's cell as it was.", "In our tests the cohesive energies of 22 transition metals missed by 0.4 eV per atom on average, and a compound carries its elements' errors in proportion.", "A label such as S1 counts that element's sites, in the structure's order.", "Our list of phases has no other structure of this formula, so none was compared.", "r²SCAN leaves the 4f electron of trivalent Ce at the Fermi level, which can make an insulator a metal. A partly filled 4f shell has several states in r²SCAN, and a calculation can end in one that is up to 0.1 eV per atom above the lowest.", "r²SCAN can give a metal moments that are too large, or that the real one lacks, and can choose the wrong order.", "The moment on Ce is the spin alone, without the orbital moment, which opposes the spin and is usually larger."], "caution": "Some of these results are doubtful; see the notes after them.", "structure": {"cell": {"a": 10.109, "c": 6.107}, "sites": [["Ce", "6c", 0.1387, 0.3754, 0], ["Al", "2b", "1/3", "2/3", 0.4228], ["Cr", "2a", 0, 0, 0.3072], ["S", "2b", "1/3", "2/3", 0.7862], ["S", "6c", 0.0873, 0.2283, 0.5608], ["S", "6c", 0.1007, 0.5821, 0.2761]], "relaxed_in": "r²SCAN", "before_relaxation": {"source": "a calculated one from the Materials Project", "space_group": "P6_3", "cell": {"a": 10.051, "c": 6.029}, "sites": [["Ce", "6c", 0.1409, 0.3712, 0], ["Al", "2b", "1/3", "2/3", 0.4214], ["Cr", "2a", 0, 0, 0.2835], ["S", "2b", "1/3", "2/3", 0.7918], ["S", "6c", 0.0894, 0.2319, 0.5399], ["S", "6c", 0.0956, 0.5792, 0.2728]]}}, "values": {"formation_energy_eV_per_atom": -1.957, "energy_above_hull_meV_per_atom": 0, "cohesive_energy_eV_per_atom": 5.26, "band_gap_eV": 0.0, "states_at_fermi_level_per_eV_per_atom": 0.1, "unenhanced_sommerfeld_coefficient_mJ_per_K2_per_mol_of_atoms": 0.24, "density_g_per_cm3": 4.45, "volume_Å3_per_atom": 22.52, "magnetic_order": "ferromagnetic", "kind_of_order_is_decided_in_this_method": false, "net_moment_μB_per_formula_unit": 7.0, "dimensions_of_bonding": 3, "is_polar": true, "nearest_neighbours_Å": {"Al–S": 2.22, "Cr–S": 2.52, "Ce–S": 2.86}, "neighbours": {"Ce": "8 S (7 at 2.86 to 2.99 and 1 at 3.67 Å), 1 Cr at 3.53 Å and 1 Al at 3.66 Å [1 more S at 4.28 Å]", "Al": "4 S (1 at 2.22 and 3 at 2.25 Å) [AlS₄ tetrahedron, angles 105 to 113°]", "Cr": "6 S (3 at 2.52 and 3 at 2.54 Å) and 2 Cr at 3.05 Å [CrS₆ octahedron]", "S1": "1 Al at 2.22 Å and 3 Ce at 2.91 Å", "S2": "2 Cr at 2.52 and 2.54 Å (74° apart) and 4 Ce (3 at 2.90 to 2.98 and 1 at 3.67 Å)", "S3": "1 Al at 2.25 Å and 3 Ce (1 at 2.86, 1 at 2.97 and 1 at 2.99 Å)"}, "lowest_mixture_of_other_formulas": [{"formula": "Ce9Al5S21", "space_group": "R3", "share_of_atoms": 0.494, "formation_energy_eV_per_atom": -2.037, "structure_is_by_analogy": true}, {"formula": "Ce2S3", "space_group": "Pnma", "share_of_atoms": 0.308, "formation_energy_eV_per_atom": -2.422, "structure_is_from": "the Materials Project"}, {"formula": "AlCr5S8", "space_group": "F-43m", "share_of_atoms": 0.179, "formation_energy_eV_per_atom": -1.078, "structure_is_from": "OQMD"}, {"formula": "Cr", "share_of_atoms": 0.019}], "energy_above_that_mixture_meV_per_atom": -13}, "notes_on_the_results": {"notes": ["The states at the Fermi level are averaged over about 0.1 eV. Its bands overlap so little that this average may be what gives it most of them, so they and the Sommerfeld coefficient are only rough.", "Through its 8 S, Ce shares faces with 2 Ce and 2 Cr, edges with 4 Ce and 1 Al, and corners with 6 Ce, 2 Al and 2 Cr. Through its 4 S, Al shares edges with 3 Ce, and corners with 6 Ce. Through its 6 S, Cr shares faces with 6 Ce and 2 Cr, and corners with 6 Ce.", "The formation energy is relative to fcc Ce, fcc Al, antiferromagnetic bcc Cr and orthorhombic S₈.", "The relaxed crystal is itself among the listed phases, one from the Materials Project, and the Materials Project or the COD lists a sample in its space group.", "The magnetic order is undecided, since the runs disagree on how the lowest states rank.", "The Cr ions lie on a symmetry axis and, by a rough count from the net moment, may have their d level partly filled, and no run started from a Jahn–Teller distortion that alternates from ion to ion. So r²SCAN could have missed a gap that needs such a distortion, or an order of the orbitals or charges.", "It has no gap, as the valence and conduction bands overlap, by at least 0.04 eV.", "Its bands, in r²SCAN, touch or overlap only slightly, and that functional can close a real gap."]}, "run_times": {"relaxation_and_ground_state": ["The learned potential PET-OMat, first guess at the structure, which DFT may not use (24 atoms): 11 s on 4 vCPUs (AMD EPYC).", "r²SCAN single point (24 atoms, 36 k-points, spin-polarised): 14 min on 4 vCPUs (AMD EPYC).", "r²SCAN single point, 32 runs (spin-polarised): from 3.2 min to 68 min (both of those: 24 atoms, 112 k-points, light settings) on 16 vCPUs, summing to 16 h.", "r²SCAN single point, 6 runs (spin-polarised): from 59 min (24 atoms, 288 k-points) to 1.9 h (48 atoms, 144 k-points) on 32 vCPUs (AMD EPYC), summing to 7.7 h.", "r²SCAN relaxation, with its SCF unconverged, 7 runs (spin-polarised): from 4.3 min (24 atoms, 45 k-points) to 32 min (48 atoms, 40 k-points) on 16 vCPUs (AMD EPYC), summing to 77 min.", "r²SCAN relaxation, 2 runs (24 atoms, spin-polarised): 37 min (96 k-points, 9 steps) and 56 min (45 k-points, 14 steps) on 16 vCPUs (AMD EPYC).", "r²SCAN relaxation, 5 runs (spin-polarised): from 29 min (24 atoms, 72 k-points, 12 steps) to 2.5 h (48 atoms, 40 k-points, 5 steps) on 32 vCPUs (AMD EPYC), summing to 5.5 h.", "r²SCAN single point, with its SCF unconverged, 9 runs (spin-polarised): from 9.8 min (24 atoms, 112 k-points, light settings) to 1.9 h (48 atoms, 144 k-points) on 16 vCPUs (AMD EPYC), summing to 4.7 h.", "r²SCAN single point with band energies, 4 runs (24 atoms, 288 k-points, spin-polarised): from 23 min (bands at 87 k-points) to 26 min (bands at 18 k-points) on 16 vCPUs (AMD EPYC), summing to 95 min.", "Together these used 829 vCPU-hours."]}}